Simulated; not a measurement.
{"formula": "BaMn2(P2O7)2", "space_group": "P-1", "property": "refractive index and optical absorption", "method": {"name": "r²SCAN+U by independent particles, moved to HSE06's gap, without excitons, local fields, phonons or spin–orbit coupling", "program": "dft", "known_error": "We have no test on magnets, and in our tests on 54 other crystals with direct gaps over 1.2 eV, it missed the refractive index measured below the gap by 3% on average."}, "notes": ["In a magnet one shift for all transitions is crude, and those within an ion's own shell, which colour many such crystals, are missing.", "The onsets share the error of HSE06's gap. In our tests on 44 magnetic insulators of 3d metals, HSE06 missed the measured gap, mostly an edge of absorption, by 0.7 eV on average, and was usually too wide.", "The remaining notes are on the crystal's structure and ground state.", "In our tests on oxides, the gap in r²SCAN with a U missed measured ones by 0.5 eV on average, and was about as often too wide as too narrow.", "r²SCAN+U can choose the wrong magnetic order, or give one to a crystal that really has none."], "values": {"refractive_index_at_long_wavelengths": 1.7, "electronic_permittivity": 2.88, "refractive_index_at_589_nm": 1.73, "refractive_index_at_589_nm_by_polarisation": {"perpendicular to the ab plane": 1.63, "at 45° from a": 1.75, "at 29° from b": 1.8}, "birefringence_at_long_wavelengths": 0.139, "birefringence_at_589_nm": 0.169, "abbe_number": 26, "onset_of_direct_absorption_at_1_per_μm_eV": 3.34, "onset_above_band_gap_eV": 0.21, "onset_of_direct_absorption_at_10_per_μm_eV": 4.16, "direct_absorption_at_589_nm_per_μm": 0, "efficiency_of_an_ideal_solar_cell_0.5_μm_thick_by_direct_absorption_percent": 1.8}, "structure": {"cell": {"a": 6.038, "b": 6.101, "c": 8.196, "alpha": 96.87, "beta": 100.2, "gamma": 105.08}, "sites": [["Ba", "1a", 0, 0, 0], ["Mn", "2i", 0.3798, 0.6918, 0.2324], ["P", "2i", 0.1764, 0.4697, 0.8028], ["P", "2i", 0.4797, 0.2448, 0.3356], ["O", "2i", 0.0726, 0.6872, 0.269], ["O", "2i", 0.2028, 0.647, 0.9546], ["O", "2i", 0.2558, 0.6036, 0.6566], ["O", "2i", 0.3164, 0.3664, 0.2372], ["O", "2i", 0.3288, 0.3059, 0.836], ["O", "2i", 0.4339, 0.0157, 0.2172], ["O", "2i", 0.4532, 0.2299, 0.5105]], "relaxed_in": "r²SCAN+U (U = 1.7 eV on Mn)", "starting_structure": "a guess, made by putting other elements into another crystal's structure, and relaxing or resizing it with learned potentials"}, "ground_state": {"method": "r²SCAN+U", "program": "dft", "energy_above_hull_meV_per_atom": 0, "magnetic_order": "antiferromagnetic"}, "notes_on_the_results": {"notes": ["Every transition is moved up by 1.61 eV, which makes the least direct gap 3.27 eV, as in HSE06. The band gap in HSE06 is 3.13 eV, and without phonons nothing is absorbed between the two.", "The transition across r²SCAN+U's least direct gap, at Γ, is forbidden or nearly so: its Kane energy 2|p|²/m is under 0.01 eV. No transition at that point up to 3.0 eV higher has a mean Kane energy of 1 eV.", "Some polarisation reaches 1 per μm at 3.32 eV, and at 4.81 eV all of them do, a spread of 1.49 eV. The first polarisation lies at 20° from a and the last perpendicular to the ab plane, 71° apart. In between, the strongest absorption falls back to 1.3 per μm, at 3.82 eV.", "Up to 10 eV, the mean ε₂, smoothed, has 5 peaks, of which the lowest in energy and the most prominent are 0.34 at 3.6 eV, 0.91 at 4.3 eV, 0.95 at 5.3 eV and 1.2 at 7.7 eV.", "Sunlight (AM1.5G) offers 1.2 mA/cm² above the band gap of 3.13 eV, of which a film 500 nm thick on a mirror, with no reflection at its front, absorbs 0.7 by direct transitions. With only the radiative loss of a perfect absorber with that gap, a film's efficiency would be 1.8%."]}, "run_times": {"this_property": ["HSE06 single point with band energies (21 atoms, 30 k-points, bands at 7 k-points, spin-polarised): 1.9 min on 16 vCPUs (AMD EPYC).", "r²SCAN+U single point with independent-particle optics, 2 runs (21 atoms, 144 k-points, spin-polarised): 2.1 min (1 k-point for the optics, 45 empty bands) and 29 min (77 empty bands) on 16 vCPUs (AMD EPYC).", "Together these used 8.9 vCPU-hours."]}}